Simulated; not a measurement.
{"formula": "Ti3InO", "space_group": "Imma", "property": "electric field gradients and quadrupole couplings", "method": {"name": "r²SCAN", "program": "dft", "known_error": "In our tests on 74 crystals, none a known magnet or with a U, 83 quadrupole couplings lay typically 10% from the measured ones, but small ones can be far off, and in four salts with nearly degenerate d orbitals Fe's Mössbauer splittings were mostly 1.6 to 3 times too large."}, "notes": ["The gradients are for atoms at rest. Vzz is the tensor's principal value of largest size. A coupling is the size of eQVzz/h, for the isotope's tabulated quadrupole moment Q (Stone, IAEA, INDC(NDS)-0833, 2021). A site's number counts its element's sites in the structure's order.", "Spin–orbit coupling is left out, which can move the gradients at and beside In. In our tests it moved some heavy elements' by next to nothing, and Bi's in Bi₂Se₃ by over half.", "The gradients are those of the magnetic state, whose order, uneven filling of the orbitals or slight distortion can give a site a gradient or an asymmetry that the structure's symmetry forbids. Where it makes a site's atoms differ, the largest is given. An NQR line leaves out the hyperfine field of that order, which would split it.", "The remaining notes are on the crystal's structure and ground state.", "r²SCAN can give a metal moments that are too large, or that the real one lacks, and can choose the wrong order."], "caution": "Some of these results are doubtful; see the notes after them.", "structure": {"cell": {"a": 4.026, "b": 4.236, "c": 17.56}, "sites": [["Ti", "4e", 0, 0.25, 0.0626], ["Ti", "4e", 0, 0.25, 0.3021], ["Ti", "4e", 0, 0.25, 0.8086], ["In", "4e", 0, 0.25, 0.567], ["O", "4e", 0, 0.25, 0.1818]], "relaxed_in": "r²SCAN", "starting_structure": "a calculated one from the Alexandria database"}, "values": {"sites": {"Ti1": {"Vzz_1e21_V_per_m2": 3.23, "asymmetry": 0.93, "isotope": "49Ti", "quadrupole_coupling_size_MHz": 19.3, "highest_NQR_line_MHz": 3.75}, "Ti2": {"Vzz_1e21_V_per_m2": -3.04, "asymmetry": 0.33, "isotope": "49Ti", "quadrupole_coupling_size_MHz": 18.2, "highest_NQR_line_MHz": 3.85}, "Ti3": {"Vzz_1e21_V_per_m2": 1.08, "asymmetry": 0.55, "isotope": "49Ti", "quadrupole_coupling_size_MHz": 6.46, "highest_NQR_line_MHz": 1.34}, "In": {"Vzz_1e21_V_per_m2": -6.48, "asymmetry": 0.75, "Vzz_axis": "along a", "isotope": "115In", "quadrupole_coupling_size_MHz": 121, "highest_NQR_line_MHz": 19.2}, "O": {"Vzz_1e21_V_per_m2": 0.7, "asymmetry": 0.58, "isotope": "17O", "quadrupole_coupling_size_MHz": 0.431, "highest_NQR_line_MHz": 0.122}}}, "ground_state": {"method": "r²SCAN", "program": "dft", "energy_above_hull_meV_per_atom": 35, "magnetic_order": "antiferromagnetic"}, "notes_on_the_results": {"notes": ["By Löwdin's projections, In's p orbital along the axis of Vzz holds 0.98 electrons, and the two across it 0.88 each on average. These counts move charge from anions to cations, so they compare only between sites with like neighbours, and to about 0.03 electron. In our tests an imbalance of under 0.2 electron followed the gradient poorly.", "At Ti1, Ti2, Ti3 and O, a coarser mesh of k-points may change the gradient by up to a quarter, or by 0.04 × 10²¹ V/m² where it is small.", "Where the asymmetry is near 1, Vzz's sign and axis say little.", "The remaining notes are on the crystal's structure and ground state.", "Another structure of this formula, one from OQMD in space group Cmcm, lies 9 meV per atom below the crystal.", "In its magnetic order, a distortion strains the crystal by up to 0.5% and shifts atoms by up to 0.02 Å, which is averaged out in the structure that is given."]}, "run_times": {"this_property": ["r²SCAN single point with electric field gradients, 2 runs (20 atoms, spin-polarised): 55 s (288 k-points) and 1.7 min (648 k-points) on 16 vCPUs (AMD EPYC).", "r²SCAN single point (20 atoms, 288 k-points, spin-polarised): 61 s on 16 vCPUs (AMD EPYC).", "Together these used 58 vCPU-minutes."]}}